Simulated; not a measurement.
{"formula": "CrFeAl", "space_group": "I4mm", "property": "Bader charges", "method": {"name": "r²SCAN, with Bader's analysis of the density", "program": "our DFT code", "known_error": "In our tests on over 100 crystals, our DFT code's and VASP's mean charges of an element differed by 0.01 e in the median, and by about 0.3 e at most, in perchlorates, where our DFT code's match a calculation with all the electrons."}, "notes": ["A Bader charge is not an oxidation state: in a salt it's usually smaller, and in an alloy it also counts how the atoms share the space.", "Our own script averages the atoms' charges, and gives any maximum of the density on a bond between two like atoms of a non-metal or metalloid to those atoms.", "Electrons between the atoms, as in an electride, count as an atom's unless the density has a maximum there.", "The remaining notes are on the crystal's structure and ground state.", "r²SCAN puts the magnetic metals Cr, Fe and Co too low in energy beside many of their compounds, so one that has been made can seem unstable, most of all where that element is among its competing phases.", "r²SCAN can give a metal moments that are too large, or that the real one lacks, and can choose the wrong order."], "caution": "The crystal's structure or ground state is in some doubt; see the notes after the results.", "values": {"mean_charges_e": {"Cr": 0.11, "Fe": -1.16, "Al": 1.05}, "mean_basin_volumes_Å3": {"Cr": 12.9, "Fe": 15.8, "Al": 9.2}}, "structure": {"cell": {"a": 2.891, "c": 9.066}, "sites": [["Cr", "2a", 0, 0, 0], ["Fe", "2a", 0, 0, 0.3431], ["Al", "2a", 0, 0, 0.6851]], "relaxed_in": "r²SCAN", "starting_structure": "a calculated one from the Alexandria database"}, "ground_state": {"method": "r²SCAN", "program": "our DFT code", "energy_above_hull_meV_per_atom": 185, "magnetic_order": "antiferromagnetic"}, "notes_on_the_results": {"notes": ["The remaining notes are on the crystal's structure and ground state.", "In its magnetic order, a distortion strains the crystal by up to 0.3%, which is averaged out in the structure that is given."]}, "run_times": {"this_property": ["Our DFT code, r²SCAN single point with Bader charges (6 atoms, 3,200 k-points, spin-polarised): 1.9 min on 16 vCPUs (AMD EPYC)."]}}